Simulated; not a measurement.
{"formula": "BaPtBi", "space_group": "C2/m", "property": "electric field gradients and quadrupole couplings", "method": {"name": "r²SCAN+rVV10", "program": "dft", "known_error": "These runs use's own PAW data, which differ from the ground state's."}, "notes": ["Spin–orbit coupling is left out, which can move the gradients at and beside Pt and Bi. In our tests it moved some heavy elements' by next to nothing, and Bi's in Bi₂Se₃ by over half.", "We haven't compared a gradient at Pt with measurement, so the known error doesn't cover it."], "caution": "Some of these results are doubtful; see the notes after them.", "structure": {"cell": {"a": 13.103, "b": 4.55, "c": 6.345, "beta": 102.64}, "sites": [["Ba", "4i", 0.1203, 0, 0.2913], ["Pt", "4i", 0.2143, 0, 0.8784], ["Bi", "4i", 0.3954, 0, 0.2511]], "relaxed_in": "r²SCAN+rVV10", "starting_structure": "a calculated one from the Alexandria database"}, "values": {"sites": {"Ba": {"Vzz_1e21_V_per_m2": -7.07, "asymmetry": 0.47, "isotope": "137Ba", "quadrupole_coupling_size_MHz": 40.3, "highest_NQR_line_MHz": 20.9}, "Pt": {"Vzz_1e21_V_per_m2": 29.5, "asymmetry": 0.69}, "Bi": {"Vzz_1e21_V_per_m2": -45.8, "asymmetry": 0.74, "Vzz_axis": "at 77° to its shortest bond (to Pt)", "isotope": "209Bi", "quadrupole_coupling_size_MHz": 467, "highest_NQR_line_MHz": 74.2}}}, "ground_state": {"method": "r²SCAN+rVV10", "program": "dft", "energy_above_hull_meV_per_atom": 15, "magnetic_order": "none"}, "notes_on_the_results": {"notes": ["The gradients are for atoms at rest. Vzz is the tensor's principal value of largest size. A coupling is the size of eQVzz/h, for the isotope's tabulated quadrupole moment Q (Stone, IAEA, INDC(NDS)-0833, 2021, and for Bi arXiv:2503.19488).", "By Löwdin's projections in the DFT code, Bi's p orbital along the axis of Vzz holds 1.34 electrons, and the two across it 1.11 each on average. These counts move charge from anions to cations, so they compare only between sites with like neighbours, and to about 0.03 electron. In our tests such counts followed large changes of a gradient, but not always those of about 10%.", "The gradient at Pt is what is left of large parts that cancel.", "At Ba and Pt, a coarser mesh of k-points may change the gradient by up to a quarter, or by 0.04 × 10²¹ V/m² where it is small.", "The remaining notes are on the crystal's structure and ground state.", "Spin–orbit coupling takes the ground state's density of states at the Fermi level from 0.48 to 0.60 per eV per atom."]}, "run_times": {"this_property": ["r²SCAN+rVV10 single point with electric field gradients (6 atoms, 2,376 k-points): 36 s on 16 vCPUs (Intel Xeon).", "r²SCAN+rVV10 single point with electric field gradients on a coarser k-mesh as a check (6 atoms, 1,024 k-points): 97 s on 4 vCPUs (Intel Xeon).", "r²SCAN+rVV10 single point (6 atoms, 512 k-points): 9 s on 16 vCPUs (AMD EPYC).", "Together these used 18 vCPU-minutes."]}}